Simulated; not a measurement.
{"material": "amorphous Al₈₈Ti₁₂ oxide", "family": "optical oxide films and glasses", "design": {"base": "Al", "second": "Ti", "second_percent": 12, "third": null, "third_percent": 0, "fourth": null, "fourth_percent": 0}, "nominal_atomic_percent": {"Al": 34.38, "O": 60.94, "Ti": 4.69}, "method": "One cell of this glass, which learned potentials quenched from the melt and DFT then relaxed. One cell's values scatter about the glass's. Springs kept the hot anions from pairing. So fast a quench leaves more disorder than a real glass has, and the composition may really crystallise or unmix. VASP then calculated the cells in r²SCAN+rVV10 at one k-point, without spin. A cell counts as relaxed if no force is over 0.15 eV/Å. A learned potential proposes how the ions follow a strain or a field, and directions in which it slides are pinned. That can leave one cell's modulus a fifth too high. The moduli are Voigt's averages, an upper bound. Neighbours are counted within 1.32 times the cation's usual distance to its three nearest anions, and their means are over the cations. The mean bond length averages each kind of bond's median. The formation energy is from the elements' crystals and molecules, whose runs had their own cutoff and k-meshes, with no correction. The electrons' responses are plain r²SCAN's. The spectrum is of independent electrons on a finer mesh, with the empty bands raised by HSE06's shift. Tauc's line is fitted where α is 30,000 to 200,000 per cm, and no gap is given where it ends well below the cells' lowest transitions. The index is at 633 nm, from ε∞ in a finite field, with that spectrum's dispersion.", "check_against_measurements": {"summary": "Against measurements on dense films and bulk glasses of oxides and oxynitrides, this method's mean error, and its root-mean-square error in a change, were: density 1% low and 5% (45 cases); Young's modulus 18% low and 21% (29 cases); index 1% high and 3% (34 cases); dielectric constant κ 3% low and 37% (76 cases); Tauc gap 13% low and 23% (31 cases, and 1 with no value). Over amorphous materials of all sorts, they were 1% high and 2% for 50 bond lengths, and 1% high and 13% for 53 coordination numbers. No formation energy or thermal conductivity was compared.", "properties": {"density": {"bar": "met", "least_change_taken_as_resolved": "12%"}, "Young's modulus": {"bar": "missed, with an error in a change of 21% (23% among films), against a bar of 11% and 64% for predicting no change", "least_change_taken_as_resolved": "26%"}, "refractive index": {"bar": "missed, with an error in a change of 4.1% among films, against a bar of 3.5% and 19% for predicting no change", "least_change_taken_as_resolved": "7%"}, "dielectric constant κ": {"bar": "missed, with an error in a change of 37% (45% among films), against a bar of 15% and 90% for predicting no change", "least_change_taken_as_resolved": "57%"}, "Tauc gap": {"bar": "missed, with an error in a change of 23%, against a bar of 9% and 39% for predicting no change", "least_change_taken_as_resolved": "26%"}, "mean bond length": {"bar": "missed, with an error in a change of 2.7% among films, against a bar of 2% and 22% for predicting no change", "least_change_taken_as_resolved": "4%"}, "mean coordination number": {"bar": "missed, with an error in a change of 13% (15% among films), against a bar of 10% and 69% for predicting no change", "least_change_taken_as_resolved": "17%"}}}, "atoms_in_the_cell": {"Al": 34, "O": 61, "Ti": 5}, "density_g_per_cm3": 3.226, "youngs_modulus_gpa": 139.95, "mean_coordination": 4.667, "mean_bond_length_angstrom": 1.828, "formation_energy_ev_per_atom": -3.237, "static_dielectric_constant": 9.626, "refractive_index": 1.759, "tauc_gap_ev": 4.085, "bulk_modulus_gpa": 110.578, "shear_modulus_gpa": 54.284, "electronic_dielectric_constant": 3.024, "hse06_gap_between_levels_at_gamma_ev": 3.912, "failures": [], "structure_from_the_learned_potential": {"cubic_cell_side_angstrom": 10.315, "positions_angstrom": {"Al": [[9.123, 9.667, 10.011], [5.613, 2.358, 1.495], [8.049, 7.666, 1.229], [5.47, 4.413, 3.17], [0.275, 4.302, 5.621], [4.426, 1.111, 3.729], [8.604, 1.325, 1.545], [6.414, 5.092, 0.159], [8.921, 0.328, 7.456], [10.16, 4.065, 0.919], [4.933, 7.245, 1.473], [1.874, 6.957, 4.653], [1.712, 6.855, 7.533], [6.074, 10.079, 8.615], [8.897, 8.806, 3.888], [10.178, 2.998, 8.442], [6.486, 9.791, 5.447], [7.152, 4.889, 5.357], [0.276, 6.936, 2.052], [3.879, 5.878, 8.986], [3.965, 0.12, 0.873], [1.318, 1.223, 0.176], [6.652, 9.866, 2.096], [4.455, 1.615, 6.725], [1.541, 9.857, 3.028], [9.449, 1.129, 4.837], [3.501, 4.759, 5.821], [6.418, 7.227, 7.294], [8.829, 3.362, 3.282], [5.071, 6.787, 4.672], [9.328, 6.201, 9.576], [1.774, 4.541, 3.143], [3.053, 3.434, 0.75], [2.397, 3.608, 8.007]], "O": [[5.166, 6.32, 2.954], [9.742, 2.906, 4.905], [9.235, 7.936, 10.235], [3.221, 4.268, 2.252], [2.522, 7.119, 9.237], [0.097, 6.692, 8.193], [6.831, 3.597, 6.489], [5.896, 4.067, 1.452], [9.631, 4.273, 9.468], [3.641, 3.147, 6.783], [8.361, 9.669, 1.456], [4.098, 1.978, 0.639], [7.203, 9.415, 3.816], [9.034, 7.418, 2.749], [3.619, 8.412, 1.186], [10.133, 9.719, 8.444], [4.877, 8.632, 4.947], [0.085, 4.221, 2.793], [4.942, 6.123, 0.134], [1.006, 8.504, 1.662], [0.824, 6.365, 5.906], [3.223, 4.209, 9.497], [8.945, 5.184, 5.765], [7.334, 4.322, 3.701], [8.041, 0.408, 5.91], [8.75, 3.109, 1.423], [3.425, 6.533, 5.27], [2.069, 10.008, 9.571], [4.936, 0.058, 2.414], [8.793, 2.068, 7.993], [5.097, 2.595, 3.206], [1.986, 4.262, 4.864], [1.332, 2.95, 0.774], [0.219, 5.852, 0.708], [0.223, 0.676, 6.386], [9.078, 8.2, 5.549], [6.203, 9.024, 7.136], [9.912, 0.867, 0.343], [3.173, 0.432, 6.916], [7.83, 6.04, 0.444], [6.845, 1.195, 1.204], [1.403, 1.997, 8.736], [2.825, 0.522, 4.179], [1.507, 6.304, 3.112], [2.77, 5.376, 7.43], [5.06, 6.427, 7.864], [4.965, 9.886, 9.869], [0.78, 3.801, 7.215], [5.735, 1.406, 7.909], [10.215, 10.06, 3.791], [7.799, 10.161, 8.891], [6.626, 6.627, 5.598], [7.974, 6.743, 7.979], [5.062, 4.761, 4.909], [2.237, 0.434, 1.591], [6.551, 3.929, 9.207], [5.194, 0.801, 5.312], [8.527, 1.559, 3.316], [2.039, 8.586, 6.878], [2.103, 8.609, 4.221], [6.383, 8.207, 1.447]], "Ti": [[3.287, 9.432, 5.452], [9.28, 6.8, 6.621], [7.031, 2.796, 7.988], [1.399, 10.277, 7.61], [2.146, 8.418, 0.175]]}}, "structure_relaxed_by_dft": {"cubic_cell_side_angstrom": 10.316, "positions_angstrom": {"Al": [[9.122, 9.673, 10.008], [5.587, 2.366, 1.488], [8.039, 7.691, 1.218], [5.512, 4.413, 3.182], [0.281, 4.3, 5.632], [4.422, 1.106, 3.736], [8.587, 1.336, 1.535], [6.415, 5.087, 0.16], [8.935, 0.325, 7.454], [10.143, 4.078, 0.908], [4.92, 7.24, 1.473], [1.869, 6.947, 4.656], [1.723, 6.859, 7.542], [6.072, 10.079, 8.618], [8.891, 8.81, 3.892], [10.187, 3.003, 8.459], [6.498, 9.808, 5.448], [7.153, 4.885, 5.377], [0.26, 6.938, 2.052], [3.892, 5.87, 8.98], [3.945, 0.112, 0.865], [1.307, 1.214, 0.187], [6.633, 9.868, 2.096], [4.475, 1.618, 6.713], [1.54, 9.859, 3.043], [9.459, 1.134, 4.83], [3.514, 4.76, 5.809], [6.439, 7.236, 7.299], [8.841, 3.357, 3.279], [5.082, 6.797, 4.675], [9.313, 6.212, 9.562], [1.762, 4.548, 3.136], [3.03, 3.44, 0.729], [2.414, 3.617, 7.987]], "O": [[5.172, 6.319, 2.959], [9.761, 2.906, 4.906], [9.243, 7.944, 10.232], [3.184, 4.299, 2.211], [2.537, 7.1, 9.242], [0.11, 6.695, 8.202], [6.857, 3.59, 6.516], [5.914, 4.068, 1.462], [9.601, 4.288, 9.457], [3.65, 3.144, 6.762], [8.339, 9.667, 1.438], [4.075, 1.983, 0.626], [7.195, 9.418, 3.817], [9.025, 7.432, 2.743], [3.591, 8.398, 1.197], [10.151, 9.736, 8.448], [4.87, 8.639, 4.966], [0.079, 4.217, 2.782], [4.933, 6.108, 0.142], [1.002, 8.508, 1.676], [0.829, 6.357, 5.917], [3.227, 4.206, 9.479], [8.952, 5.179, 5.787], [7.351, 4.315, 3.72], [8.06, 0.41, 5.904], [8.737, 3.12, 1.412], [3.43, 6.531, 5.251], [2.077, 9.993, 9.602], [4.914, 0.056, 2.411], [8.818, 2.061, 7.992], [5.057, 2.607, 3.197], [1.988, 4.272, 4.859], [1.308, 2.958, 0.73], [0.216, 5.86, 0.703], [0.25, 0.671, 6.374], [9.081, 8.197, 5.549], [6.225, 9.028, 7.131], [9.904, 0.866, 0.347], [3.197, 0.422, 6.91], [7.818, 6.058, 0.433], [6.824, 1.201, 1.219], [1.409, 1.961, 8.722], [2.827, 0.502, 4.195], [1.482, 6.307, 3.118], [2.793, 5.385, 7.417], [5.095, 6.415, 7.879], [4.959, 9.878, 9.87], [0.791, 3.808, 7.232], [5.738, 1.398, 7.91], [10.212, 10.058, 3.794], [7.802, 10.168, 8.887], [6.636, 6.633, 5.605], [7.996, 6.742, 7.993], [5.091, 4.766, 4.922], [2.223, 0.45, 1.611], [6.537, 3.909, 9.222], [5.235, 0.832, 5.301], [8.547, 1.56, 3.308], [2.059, 8.579, 6.902], [2.073, 8.605, 4.236], [6.366, 8.207, 1.448]], "Ti": [[3.265, 9.401, 5.474], [9.296, 6.8, 6.627], [7.048, 2.776, 8.012], [1.413, 0.003, 7.619], [2.12, 8.389, 0.174]]}}, "run_times": ["melt and quench on the learned potential PET-MAD-S 1.6, 4 runs (100 atoms): 3,130 to 3,321 s each on 4 vCPUs (Intel Xeon).", "r²SCAN+rVV10 relaxation in VASP, 6 runs (97 to 100 atoms): 308 to 1,126 s each on 16 vCPUs (AMD EPYC).", "r²SCAN response to a field in VASP, 4 runs (97 to 100 atoms): 614 to 1,057 s each on 16 vCPUs (AMD EPYC, Intel Xeon).", "r²SCAN+rVV10 force constants in VASP, 4 runs (97 to 100 atoms): 489 to 650 s each on 16 vCPUs (AMD EPYC, Intel Xeon).", "r²SCAN+rVV10 elastic constants in VASP, 6 runs (97 to 100 atoms): 659 to 1,119 s each on 16 vCPUs (AMD EPYC, Intel Xeon).", "HSE06 levels in VASP, 4 runs (97 to 100 atoms): 71 to 108 s each on 16 vCPUs (AMD EPYC, Intel Xeon).", "r²SCAN optical spectrum in VASP, 4 runs (97 to 100 atoms): 251 to 524 s each on 16 vCPUs (AMD EPYC, Intel Xeon).", "melt and quench on the learned potential PET-MAD-S 1.6 (with VASP's single points, to correct its pressure), 2 runs (97 atoms): 5,460 to 5,465 s each on 4 vCPUs (AMD EPYC)."]}